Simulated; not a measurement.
{"formula": "NdPS", "space_group": "Pnma", "property": "self-trapping of a carrier as a small polaron", "of": {"carrier": "hole"}, "method": {"name": "r²SCAN supercell at one k-point, searched from several distortions in PBEsol, with the carrier's self-interaction avoided by taking its energy from an orbital of the distorted, neutral cell and its forces from a run with a twentieth of it", "program": "VASP 6.6.1, with our DFT code for the permittivities", "known_error": "In 34 cases in oxides and halides, of which only three were free holes, it agreed with measurement on whether a carrier traps itself."}, "notes": ["Only a few of the crystal's bonds and sites were distorted, so a trap elsewhere isn't ruled out.", "The remaining notes are on the crystal's structure and ground state.", "Nd is calculated as trivalent, with its 4f electrons held in the core, so their moment and levels are left out. Its PAW file is pslibrary's, regenerated with an added f projector that was set by agreement with VASP."], "caution": "The crystal's structure or ground state is in some doubt; see the notes after the results.", "structure": {"cell": {"a": 5.586, "b": 5.517, "c": 17.196}, "sites": [["Nd", "4c", 0.0164, 0.25, 0.148], ["Nd", "4c", 0.483, 0.25, 0.8626], ["P", "8d", 0.1949, 0.5451, 0.9972], ["S", "4c", 0.0124, 0.25, 0.3175], ["S", "4c", 0.4844, 0.25, 0.6894]], "relaxed_in": "r²SCAN", "starting_structure": "a calculated one from the Materials Project"}, "values": {"trapping_energy_eV": 0.0}, "ground_state": {"method": "r²SCAN", "program": "our DFT code", "energy_above_hull_meV_per_atom": 0, "magnetic_order_without_4f_moments": "none"}, "notes_on_the_results": {"notes": ["The supercell has 96 atoms, and its images lie 11.2 Å apart. In that cell, at one mean-value k-point, away from Γ, VASP relaxed five starting distortions with PBEsol, and then with r²SCAN the lowest that stayed localised and the likeliest that didn't. In r²SCAN, at that k-point, the undistorted cell's highest filled orbital is 52% on P, 39% on Nd and 10% on S, counting only what lies within spheres about the atoms.", "No self-trapped hole was found. PBEsol kept the hole on and around one P (one with 4 Nd and 2 P neighbours), but in r²SCAN it spread too far to count as localised. So the trapping energy is given as 0. A large polaron, wider than the cell, isn't ruled out.", "A starting distortion around a single atom was calculated for P and Nd, and for no other element. A lower state may have been missed, since the starting structures covered none of the two sites of S. The 4f shell of Nd is frozen, so the hole can't go into it here. If it does in the real crystal, it is trapped more deeply.", "The remaining notes are on the crystal's structure and ground state.", "Learned potentials relaxed some other structures of this formula and put them higher, and DFT didn't calculate them, so one may still be lower.", "In r²SCAN, a gap as narrow as this crystal's is often half the real one, or less."]}, "run_times": {"this_property": ["Our DFT code, r²SCAN single point (24 atoms, 18 k-points): 12 s on 4 vCPUs (AMD EPYC).", "Our DFT code, r²SCAN DFPT Γ-point phonons, permittivity and Born charges with their ground state (24 atoms, 50 k-points, 6×6×6 k-mesh for the field's response in a reduced basis): 22 min on 16 vCPUs (AMD EPYC).", "pydefect, finite-size charge corrections, 5 runs: 2 to 5 s each on 4 vCPUs (AMD EPYC), summing to 17 s."]}}